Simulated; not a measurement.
{"formula": "Cu2MgMn4(PO4)6", "space_group": "P1", "property": "electric field gradients and quadrupole couplings", "method": {"name": "r²SCAN+U (U = 3 eV on Cu and 1.7 eV on Mn)", "program": "dft", "known_error": "In our tests on 74 crystals, none a known magnet or with a U, 83 quadrupole couplings lay typically 10% from the measured ones, but small ones can be far off, and in four salts with nearly degenerate d orbitals Fe's Mössbauer splittings were mostly 1.6 to 3 times too large."}, "notes": ["The gradients are for atoms at rest. Vzz is the tensor's principal value of largest size. A coupling is the size of eQVzz/h, for the isotope's tabulated quadrupole moment Q (Stone, IAEA, INDC(NDS)-0833, 2021). A site's number counts its element's sites in the structure's order.", "The gradients are those of the magnetic state, whose order, uneven filling of the orbitals or slight distortion can give a site a gradient or an asymmetry that the structure's symmetry forbids. Where it makes a site's atoms differ, the largest is given. An NQR line leaves out the hyperfine field of that order, which would split it.", "The remaining notes are on the crystal's structure and ground state.", "In our tests on ten oxides and oxychlorides of divalent Cu, the gap in r²SCAN with a U missed measured ones by 0.4 eV on average, and was from 1.0 too narrow to 0.4 too wide.", "r²SCAN+U can choose the wrong magnetic order, or give one to a crystal that really has none.", "Where Cu is beyond divalent, the gap and the moments can be false: r²SCAN with a U gave both to LaCuO₃, whose films are paramagnetic metals (Wang et al., arXiv:2504.07369, 2025)."], "caution": "Some of these results are doubtful; see the notes after them.", "structure": {"cell": {"a": 8.134, "b": 8.134, "c": 8.655, "alpha": 112.52, "beta": 97.78, "gamma": 116.48}, "sites": [["Cu", "1a", 0.0019, -0.005, 0.003], ["Cu", "1a", 0.4931, 0.9987, 0.5129], ["Mg", "1a", 0.6052, 0.8874, 0.1128], ["Mn", "1a", 0.1076, 0.6652, 0.8316], ["Mn", "1a", 0.3563, 0.2886, 0.6768], ["Mn", "1a", 0.6307, 0.6941, 0.3444], ["Mn", "1a", 0.8833, 0.3341, 0.197], ["P", "1a", 0.0692, 0.7875, 0.5414], ["P", "1a", 0.2219, 0.4409, 0.0273], ["P", "1a", 0.4533, 0.1973, 0.2532], ["P", "1a", 0.5297, 0.7657, 0.7527], ["P", "1a", 0.7559, 0.5481, 0.9841], ["P", "1a", 0.9214, 0.2021, 0.4796], ["O", "1a", 0.0742, 0.8167, 0.729], ["O", "1a", 0.0801, 0.2959, 0.0882], ["O", "1a", 0.0762, 0.5984, 0.4255], ["O", "1a", 0.096, 0.2019, 0.5607], ["O", "1a", 0.1082, 0.5073, -0.0618], ["O", "1a", 0.2512, 0.0335, 0.1011], ["O", "1a", 0.2635, 0.9852, 0.5732], ["O", "1a", 0.2939, 0.3225, 0.9083], ["O", "1a", 0.384, 0.7679, 0.8529], ["O", "1a", 0.3964, 0.6556, 0.198], ["O", "1a", 0.4605, 0.1659, 0.417], ["O", "1a", 0.4906, 0.5436, 0.6669], ["O", "1a", 0.5051, 0.4209, 0.3057], ["O", "1a", 0.5268, 0.8318, 0.6104], ["O", "1a", 0.5965, 0.3434, 0.8081], ["O", "1a", 0.6055, 0.159, 0.179], ["O", "1a", 0.6844, 0.6808, 0.0948], ["O", "1a", 0.7296, 0.9265, 0.9185], ["O", "1a", 0.7149, 0.9934, 0.4254], ["O", "1a", 0.8456, 0.4853, 0.0985], ["O", "1a", 0.8897, 0.784, 0.4583], ["O", "1a", 0.9102, 0.6947, 0.9327], ["O", "1a", 0.9139, 0.1664, 0.2863], ["O", "1a", 0.9094, 0.3853, 0.5932]], "relaxed_in": "r²SCAN+U (U = 3 eV on Cu and 1.7 eV on Mn)", "starting_structure": "a calculated one from the Materials Project"}, "values": {"sites": {"Cu1": {"Vzz_1e21_V_per_m2": -15.9, "asymmetry": 0.12, "Vzz_axis": "at 90° to its shortest bond (to O)", "isotope": "63Cu", "quadrupole_coupling_size_MHz": 84.5, "highest_NQR_line_MHz": 42.4}, "Cu2": {"Vzz_1e21_V_per_m2": -16.1, "asymmetry": 0.09, "Vzz_axis": "at 86° to its shortest bond (to O)", "isotope": "63Cu", "quadrupole_coupling_size_MHz": 85.9, "highest_NQR_line_MHz": 43.0}, "Mg": {"Vzz_1e21_V_per_m2": -2.1, "asymmetry": 0.25, "isotope": "25Mg", "quadrupole_coupling_size_MHz": 10.1, "highest_NQR_line_MHz": 3.0}, "Mn1": {"Vzz_1e21_V_per_m2": -2.33, "asymmetry": 0.69, "isotope": "55Mn", "quadrupole_coupling_size_MHz": 18.6, "highest_NQR_line_MHz": 5.19}, "Mn2": {"Vzz_1e21_V_per_m2": -4.11, "asymmetry": 0.95, "isotope": "55Mn", "quadrupole_coupling_size_MHz": 32.8, "highest_NQR_line_MHz": 8.74}, "Mn3": {"Vzz_1e21_V_per_m2": -1.75, "asymmetry": 0.1, "isotope": "55Mn", "quadrupole_coupling_size_MHz": 14.0, "highest_NQR_line_MHz": 4.19}, "Mn4": {"Vzz_1e21_V_per_m2": 4.26, "asymmetry": 0.66, "isotope": "55Mn", "quadrupole_coupling_size_MHz": 34.0, "highest_NQR_line_MHz": 9.52}, "P1": {"Vzz_1e21_V_per_m2": -1.68, "asymmetry": 0.59}, "P2": {"Vzz_1e21_V_per_m2": -2.84, "asymmetry": 0.41}, "P3": {"Vzz_1e21_V_per_m2": 2.26, "asymmetry": 0.67}, "P4": {"Vzz_1e21_V_per_m2": -2.17, "asymmetry": 0.96}, "P5": {"Vzz_1e21_V_per_m2": -1.09, "asymmetry": 0.81}, "P6": {"Vzz_1e21_V_per_m2": 3.68, "asymmetry": 0.98}, "O1": {"Vzz_1e21_V_per_m2": 9.64, "asymmetry": 0.83, "isotope": "17O", "quadrupole_coupling_size_MHz": 5.97, "highest_NQR_line_MHz": 1.62}, "O2": {"Vzz_1e21_V_per_m2": -9.34, "asymmetry": 0.82, "isotope": "17O", "quadrupole_coupling_size_MHz": 5.78, "highest_NQR_line_MHz": 1.57}, "O3": {"Vzz_1e21_V_per_m2": 9.3, "asymmetry": 0.41, "isotope": "17O", "quadrupole_coupling_size_MHz": 5.76, "highest_NQR_line_MHz": 1.68}, "O4": {"Vzz_1e21_V_per_m2": 11.5, "asymmetry": 0.09, "isotope": "17O", "quadrupole_coupling_size_MHz": 7.1, "highest_NQR_line_MHz": 2.12}, "O5": {"Vzz_1e21_V_per_m2": 10.9, "asymmetry": 0.22, "isotope": "17O", "quadrupole_coupling_size_MHz": 6.74, "highest_NQR_line_MHz": 2.0}, "O6": {"Vzz_1e21_V_per_m2": 10.1, "asymmetry": 0.71, "isotope": "17O", "quadrupole_coupling_size_MHz": 6.27, "highest_NQR_line_MHz": 1.74}, "O7": {"Vzz_1e21_V_per_m2": -10.1, "asymmetry": 0.87, "isotope": "17O", "quadrupole_coupling_size_MHz": 6.28, "highest_NQR_line_MHz": 1.7}, "O8": {"Vzz_1e21_V_per_m2": 8.82, "asymmetry": 0.35, "isotope": "17O", "quadrupole_coupling_size_MHz": 5.46, "highest_NQR_line_MHz": 1.6}, "O9": {"Vzz_1e21_V_per_m2": 10.2, "asymmetry": 0.63, "isotope": "17O", "quadrupole_coupling_size_MHz": 6.29, "highest_NQR_line_MHz": 1.77}, "O10": {"Vzz_1e21_V_per_m2": 8.69, "asymmetry": 0.69, "isotope": "17O", "quadrupole_coupling_size_MHz": 5.38, "highest_NQR_line_MHz": 1.5}, "O11": {"Vzz_1e21_V_per_m2": 10.9, "asymmetry": 0.61, "isotope": "17O", "quadrupole_coupling_size_MHz": 6.75, "highest_NQR_line_MHz": 1.91}, "O12": {"Vzz_1e21_V_per_m2": 10.4, "asymmetry": 0.27, "isotope": "17O", "quadrupole_coupling_size_MHz": 6.46, "highest_NQR_line_MHz": 1.91}, "O13": {"Vzz_1e21_V_per_m2": 12.0, "asymmetry": 0.16, "isotope": "17O", "quadrupole_coupling_size_MHz": 7.42, "highest_NQR_line_MHz": 2.21}, "O14": {"Vzz_1e21_V_per_m2": 10.9, "asymmetry": 0.47, "isotope": "17O", "quadrupole_coupling_size_MHz": 6.78, "highest_NQR_line_MHz": 1.96}, "O15": {"Vzz_1e21_V_per_m2": 9.96, "asymmetry": 0.88, "isotope": "17O", "quadrupole_coupling_size_MHz": 6.17, "highest_NQR_line_MHz": 1.66}, "O16": {"Vzz_1e21_V_per_m2": 10.0, "asymmetry": 0.75, "isotope": "17O", "quadrupole_coupling_size_MHz": 6.21, "highest_NQR_line_MHz": 1.71}, "O17": {"Vzz_1e21_V_per_m2": 9.43, "asymmetry": 0.41, "isotope": "17O", "quadrupole_coupling_size_MHz": 5.83, "highest_NQR_line_MHz": 1.7}, "O18": {"Vzz_1e21_V_per_m2": 9.86, "asymmetry": 0.46, "isotope": "17O", "quadrupole_coupling_size_MHz": 6.11, "highest_NQR_line_MHz": 1.76}, "O19": {"Vzz_1e21_V_per_m2": 8.64, "asymmetry": 0.87, "isotope": "17O", "quadrupole_coupling_size_MHz": 5.35, "highest_NQR_line_MHz": 1.44}, "O20": {"Vzz_1e21_V_per_m2": 12.1, "asymmetry": 0.05, "isotope": "17O", "quadrupole_coupling_size_MHz": 7.48, "highest_NQR_line_MHz": 2.24}, "O21": {"Vzz_1e21_V_per_m2": 12.0, "asymmetry": 0.05, "isotope": "17O", "quadrupole_coupling_size_MHz": 7.43, "highest_NQR_line_MHz": 2.23}, "O22": {"Vzz_1e21_V_per_m2": -9.74, "asymmetry": 0.89, "isotope": "17O", "quadrupole_coupling_size_MHz": 6.03, "highest_NQR_line_MHz": 1.62}, "O23": {"Vzz_1e21_V_per_m2": 9.12, "asymmetry": 0.89, "isotope": "17O", "quadrupole_coupling_size_MHz": 5.64, "highest_NQR_line_MHz": 1.52}, "O24": {"Vzz_1e21_V_per_m2": 8.85, "asymmetry": 0.25, "isotope": "17O", "quadrupole_coupling_size_MHz": 5.48, "highest_NQR_line_MHz": 1.62}}}, "ground_state": {"method": "r²SCAN+U", "program": "dft", "energy_above_hull_meV_per_atom": 61, "magnetic_order": "ferrimagnetic"}, "notes_on_the_results": {"notes": ["By Löwdin's projections, Cu1's d orbitals hold 9.22 electrons, and dxy + dx²−y² − (dxz + dyz)/2 − dz² is −0.70, with z along the axis of Vzz; Cu2's d orbitals hold 9.22 electrons, and dxy + dx²−y² − (dxz + dyz)/2 − dz² is −0.70, with z along the axis of Vzz. These counts move charge from anions to cations, so they compare only between sites with like neighbours, and to about 0.03 electron. A positive imbalance makes Vzz more positive, but uneven p orbitals, which aren't counted, often outweigh it.", "Where the asymmetry is near 1, Vzz's sign and axis say little.", "The remaining notes are on the crystal's structure and ground state.", "The crystal's relaxation moved far from the starting structure.", "The electrons with a U may settle in several states, and this is the lowest that a search found in this cell."]}, "run_times": {"this_property": ["r²SCAN+U single point with electric field gradients (37 atoms, 144 k-points, spin-polarised): 5.3 min on 16 vCPUs (AMD EPYC).", "r²SCAN+U single point (37 atoms, 144 k-points, spin-polarised): 5.0 min on 16 vCPUs (AMD EPYC).", "Together these used 2.7 vCPU-hours."]}}